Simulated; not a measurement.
{"series": "Core levels of the products of the adsorption of the chlorosilanes on bare Ge(100), with buckled dimers (p(2×2))", "what_changes": "the number of Cl", "about": "These values are gathered from the members' own records, and the series may have further members that aren't given here. A pair of members is compared in the methods that have both. The methods disagree on it if two put it in opposite orders, each by more than any stated margin, and it's otherwise too close to tell if one is within that margin. Signs are counted likewise. A percentage is null where the mean size is within the margin. Agreement between methods doesn't show that they're right.", "quantities": [{"quantity": "Si 2p3/2 binding energy from the clean face's vacuum level, in eV", "methods_and_checks": ["Plane-wave PAW DFT in VASP 6.6.1, as the difference of total energies with and without a core hole, corrected on a surface for the hole's periodic images. Each functional takes the same structure, which r²SCAN+rVV10 in our DFT code relaxed, mostly from a learned potential's proposal. Each element's binding energies are tied to one measured line, so the functionals' agreement on their size shows little, and it's their changes between members that test them. The runs have a frozen core, and on our test molecules r²SCAN's 2p shifts of Al, Si, P and S were on average 6 to 7% larger than all-electron PySCF's, by up to 0.6 eV, and some metals' were off by as large a share or more. A small shift whose initial- and final-state parts nearly cancel can be off by a larger one. A member with unlike atoms of an element gives the sort that its note names. Unless the quantity names an element, that atom can be of another element from one member to the next, as the one that binds comes first. Outside metals each face has its own zero, its vacuum level, so a change of binding energy between faces includes that of their potentials, and spectra wouldn't show it as it stands. Members can differ in their site and coverage, and their own records have the known errors."], "members": [{"member": "SiH3Cl", "note": "2p3/2 of Si in SiH3, bonded to 3 H, and to Ge of the surface; its sort is unchecked against measurements", "r²SCAN": 104.89, "HSE06": 104.88, "PBEsol": 104.84}, {"member": "SiH2Cl2", "note": "2p3/2 of Si in ClH2Si, bonded to 2 H and Cl, and to Ge of the surface; its sort is unchecked against measurements", "r²SCAN": 105.74, "HSE06": 105.75, "PBEsol": 105.63}, {"member": "SiHCl3", "note": "2p3/2 of Si in Cl2HSi, bonded to H and 2 Cl, and to Ge of the surface; its sort is unchecked against measurements", "r²SCAN": 106.49, "HSE06": 106.52, "PBEsol": 106.34}, {"member": "SiCl4", "note": "2p3/2 of Si in Cl3Si, bonded to 3 Cl, and to Ge of the surface; its sort is unchecked against measurements", "r²SCAN": 107.08, "HSE06": 107.14, "PBEsol": 106.89}], "agreement": {"margin": 0.1, "all methods": {"on_each_member's_sign": {"agree": 4, "disagree": 0}, "on_each_pair's_order": {"agree": 6, "disagree": 0}}, "HSE06 against r²SCAN": {"on_each_member's_sign": {"agree": 4, "disagree": 0}, "on_each_pair's_order": {"agree": 6, "disagree": 0}, "mean_difference": 0.0225, "mean_absolute_difference_as_percent_of_the_mean_size": 0.0, "mean_absolute_difference_in_changes_between_members_as_percent_of_their_mean_size": 3.1}, "PBEsol against r²SCAN": {"on_each_member's_sign": {"agree": 4, "disagree": 0}, "on_each_pair's_order": {"agree": 6, "disagree": 0}, "mean_difference": -0.125, "mean_absolute_difference_as_percent_of_the_mean_size": 0.1, "mean_absolute_difference_in_changes_between_members_as_percent_of_their_mean_size": 6.3}}}, {"quantity": "shift of the named atom's line from the free molecule's, in eV", "methods_and_checks": ["Plane-wave PAW DFT in VASP 6.6.1, as the difference of total energies with and without a core hole, corrected on a surface for the hole's periodic images. Each functional takes the same structure, which r²SCAN+rVV10 in our DFT code relaxed, mostly from a learned potential's proposal. Each element's binding energies are tied to one measured line, so the functionals' agreement on their size shows little, and it's their changes between members that test them. The runs have a frozen core, and on our test molecules r²SCAN's 2p shifts of Al, Si, P and S were on average 6 to 7% larger than all-electron PySCF's, by up to 0.6 eV, and some metals' were off by as large a share or more. A small shift whose initial- and final-state parts nearly cancel can be off by a larger one. A member with unlike atoms of an element gives the sort that its note names. Unless the quantity names an element, that atom can be of another element from one member to the next, as the one that binds comes first. Outside metals each face has its own zero, its vacuum level, so a change of binding energy between faces includes that of their potentials, and spectra wouldn't show it as it stands. Members can differ in their site and coverage, and their own records have the known errors."], "members": [{"member": "SiH3Cl", "note": "2p3/2 of Si in SiH3, bonded to 3 H, and to Ge of the surface; counted from free SiH3Cl's Si bonded to 3 H and Cl; its sort is unchecked against measurements", "r²SCAN": -3.16, "HSE06": -3.19, "PBEsol": -3.16}, {"member": "SiH2Cl2", "note": "2p3/2 of Si in ClH2Si, bonded to 2 H and Cl, and to Ge of the surface; counted from free SiH2Cl2's Si bonded to 2 H and 2 Cl; its sort is unchecked against measurements", "r²SCAN": -3.11, "HSE06": -3.13, "PBEsol": -3.11}, {"member": "SiHCl3", "note": "2p3/2 of Si in Cl2HSi, bonded to H and 2 Cl, and to Ge of the surface; counted from free SiHCl3's Si bonded to H and 3 Cl; its sort is unchecked against measurements", "r²SCAN": -3.06, "HSE06": -3.08, "PBEsol": -3.04}, {"member": "SiCl4", "note": "2p3/2 of Si in Cl3Si, bonded to 3 Cl, and to Ge of the surface; counted from free SiCl4's Si bonded to 4 Cl; its sort is unchecked against measurements", "r²SCAN": -3.12, "HSE06": -3.13, "PBEsol": -3.1}], "agreement": {"margin": 0.1, "all methods": {"on_each_member's_sign": {"agree": 4, "disagree": 0}, "on_each_pair's_order": {"agree": 0, "disagree": 0, "too_close_to_tell": 6}}, "HSE06 against r²SCAN": {"on_each_member's_sign": {"agree": 4, "disagree": 0}, "on_each_pair's_order": {"agree": 0, "disagree": 0, "too_close_to_tell": 6}, "mean_difference": -0.02, "mean_absolute_difference_as_percent_of_the_mean_size": 0.6, "mean_absolute_difference_in_changes_between_members_as_percent_of_their_mean_size": null}, "PBEsol against r²SCAN": {"on_each_member's_sign": {"agree": 4, "disagree": 0}, "on_each_pair's_order": {"agree": 0, "disagree": 0, "too_close_to_tell": 6}, "mean_difference": 0.01, "mean_absolute_difference_as_percent_of_the_mean_size": 0.3, "mean_absolute_difference_in_changes_between_members_as_percent_of_their_mean_size": null}}}, {"quantity": "Cl 2p3/2 binding energy from the clean face's vacuum level, in eV", "methods_and_checks": ["Plane-wave PAW DFT in VASP 6.6.1, as the difference of total energies with and without a core hole, corrected on a surface for the hole's periodic images. Each functional takes the same structure, which r²SCAN+rVV10 in our DFT code relaxed, mostly from a learned potential's proposal. Each element's binding energies are tied to one measured line, so the functionals' agreement on their size shows little, and it's their changes between members that test them. The runs have a frozen core, and on our test molecules r²SCAN's 2p shifts of Al, Si, P and S were on average 6 to 7% larger than all-electron PySCF's, by up to 0.6 eV, and some metals' were off by as large a share or more. A small shift whose initial- and final-state parts nearly cancel can be off by a larger one. A member with unlike atoms of an element gives the sort that its note names. Unless the quantity names an element, that atom can be of another element from one member to the next, as the one that binds comes first. Outside metals each face has its own zero, its vacuum level, so a change of binding energy between faces includes that of their potentials, and spectra wouldn't show it as it stands. Members can differ in their site and coverage, and their own records have the known errors."], "members": [{"member": "SiH3Cl", "note": "2p3/2 of Cl, bonded to Ge of the surface; its sort is unchecked against measurements", "r²SCAN": 203.09, "HSE06": 203.04, "PBEsol": 203.08}, {"member": "SiH2Cl2", "note": "2p3/2 of Cl, bonded to Ge of the surface; its sort is unchecked against measurements", "r²SCAN": 203.12, "HSE06": 203.07, "PBEsol": 203.1}, {"member": "SiHCl3", "note": "2p3/2 of Cl, bonded to Ge of the surface; its sort is unchecked against measurements", "r²SCAN": 203.14, "HSE06": 203.09, "PBEsol": 203.11}, {"member": "SiCl4", "note": "2p3/2 of Cl, bonded to Ge of the surface; its sort is unchecked against measurements", "r²SCAN": 203.08, "HSE06": 203.03, "PBEsol": 203.05}], "agreement": {"margin": 0.1, "all methods": {"on_each_member's_sign": {"agree": 4, "disagree": 0}, "on_each_pair's_order": {"agree": 0, "disagree": 0, "too_close_to_tell": 6}}, "HSE06 against r²SCAN": {"on_each_member's_sign": {"agree": 4, "disagree": 0}, "on_each_pair's_order": {"agree": 0, "disagree": 0, "too_close_to_tell": 6}, "mean_difference": -0.05, "mean_absolute_difference_as_percent_of_the_mean_size": 0.0, "mean_absolute_difference_in_changes_between_members_as_percent_of_their_mean_size": null}, "PBEsol against r²SCAN": {"on_each_member's_sign": {"agree": 4, "disagree": 0}, "on_each_pair's_order": {"agree": 0, "disagree": 0, "too_close_to_tell": 6}, "mean_difference": -0.0225, "mean_absolute_difference_as_percent_of_the_mean_size": 0.0, "mean_absolute_difference_in_changes_between_members_as_percent_of_their_mean_size": null}}}, {"quantity": "shift from the substrate's own line, of a surface atom that the species has changed, in eV", "methods_and_checks": ["Plane-wave PAW DFT in VASP 6.6.1, as the difference of total energies with and without a core hole, corrected on a surface for the hole's periodic images. Each functional takes the same structure, which r²SCAN+rVV10 in our DFT code relaxed, mostly from a learned potential's proposal. Each element's binding energies are tied to one measured line, so the functionals' agreement on their size shows little, and it's their changes between members that test them. The runs have a frozen core, and on our test molecules r²SCAN's 2p shifts of Al, Si, P and S were on average 6 to 7% larger than all-electron PySCF's, by up to 0.6 eV, and some metals' were off by as large a share or more. A small shift whose initial- and final-state parts nearly cancel can be off by a larger one. A member with unlike atoms of an element gives the sort that its note names. Unless the quantity names an element, that atom can be of another element from one member to the next, as the one that binds comes first. Outside metals each face has its own zero, its vacuum level, so a change of binding energy between faces includes that of their potentials, and spectra wouldn't show it as it stands. Members can differ in their site and coverage, and their own records have the known errors."], "members": [{"member": "SiH3Cl", "note": "3d5/2 of surface Ge bonded to 3 Ge, and to Cl of the species; its sort is unchecked against measurements", "r²SCAN": 0.45, "HSE06": 0.48, "PBEsol": 0.41}, {"member": "SiH2Cl2", "note": "3d5/2 of surface Ge bonded to 3 Ge, and to Cl of the species; its sort is unchecked against measurements", "r²SCAN": 0.49, "HSE06": 0.52, "PBEsol": 0.44}, {"member": "SiHCl3", "note": "3d5/2 of surface Ge bonded to 3 Ge, and to Cl of the species; its sort is unchecked against measurements", "r²SCAN": 0.49, "HSE06": 0.53, "PBEsol": 0.44}, {"member": "SiCl4", "note": "3d5/2 of surface Ge bonded to 3 Ge, and to Cl of the species; its sort is unchecked against measurements", "r²SCAN": 0.49, "HSE06": 0.52, "PBEsol": 0.44}], "agreement": {"margin": 0.1, "all methods": {"on_each_member's_sign": {"agree": 4, "disagree": 0}, "on_each_pair's_order": {"agree": 0, "disagree": 0, "too_close_to_tell": 6}}, "HSE06 against r²SCAN": {"on_each_member's_sign": {"agree": 4, "disagree": 0}, "on_each_pair's_order": {"agree": 0, "disagree": 0, "too_close_to_tell": 6}, "mean_difference": 0.0325, "mean_absolute_difference_as_percent_of_the_mean_size": 6.8, "mean_absolute_difference_in_changes_between_members_as_percent_of_their_mean_size": null}, "PBEsol against r²SCAN": {"on_each_member's_sign": {"agree": 4, "disagree": 0}, "on_each_pair's_order": {"agree": 0, "disagree": 0, "too_close_to_tell": 6}, "mean_difference": -0.0475, "mean_absolute_difference_as_percent_of_the_mean_size": 9.9, "mean_absolute_difference_in_changes_between_members_as_percent_of_their_mean_size": null}}}]}